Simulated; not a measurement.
{"formula": "La5RuGe2", "space_group": "Pbam", "property": "optical response and colour of a metal", "method": {"name": "r²SCAN", "program": "dft", "known_error": "In our tests on 21 metals, its reflectance near 633 nm missed the measured one by 4 percentage points in the median, but by 19 to 28 in copper, TiN and AuAl₂, and in an earlier test by 38 in VN."}, "notes": ["The spectrum is that of independent particles, without local fields or spin–orbit coupling. The free electrons' damping isn't calculated, but taken as 0.1 eV. The transitions between bands are smeared by 0.1 eV, and their lifetimes, which would smooth peaks and dips, are left out.", "A reflectance is a flat surface's at normal incidence, and the colour is that of its mirror reflection in daylight. They and ε are means over polarisations. The film is free-standing and has that mean ε, and the sunlight is AM1.5G. The sphere is far smaller than the wavelength, and a value for a range is a mean over photon energy. The dip is the lowest clear local minimum from 390 to 750 nm, and its place is only rough.", "r²SCAN misplaces the f levels of La, so the transitions from or to them are unreliable.", "The lowest plasmon is taken as the first energy at which ε₁ rises through zero with an ε₂ under 2, or under 5 if that zero is sharp. The strongest peak of energy loss can lie far higher. Over 8 eV ε₁ often grazes zero, so the plasmon can be many eV wide, and another zero could have counted. Its energy hasn't been tested against measurement."], "caution": "The crystal's structure or ground state is in some doubt; see the notes after the results.", "structure": {"cell": {"a": 8.138, "b": 12.182, "c": 4.663}, "sites": [["La", "2a", 0, 0, 0], ["La", "4g", 0.1344, 0.2973, 0], ["La", "4h", 0.1959, 0.5707, 0.5], ["Ru", "2c", 0, 0.5, 0], ["Ge", "4h", 0.0817, 0.8307, 0.5]], "relaxed_in": "r²SCAN", "starting_structure": "a calculated one from the Alexandria database"}, "values": {"unscreened_plasma_energy_of_free_electrons_eV": 2.07, "least_unscreened_plasma_energy_over_polarisations_eV": 1.94, "polarisation_of_plasmon_and_onset": "along c", "lowest_plasmon_eV": 12.06, "interband_onset_eV": null, "reflectance_percent": {"450 nm": 50, "550 nm": 49, "633 nm": 51, "650 nm": 52}, "permittivity_at_633_nm": {"ε1": 2.8, "ε2": 19}, "dip_in_reflectance": {"wavelength_nm": 480, "reflectance_percent": 48}, "interband_ε2": {"0.5 eV": 50, "0.75 eV": 31, "1 eV": 27, "1.25 eV": 24, "1.5 eV": 22, "2 eV": 19, "3 eV": 16, "5 eV": 10}, "colour_CIELAB": {"L*": 76, "a*": 1, "b*": 0, "C*": 1}, "sunlight_absorbed_by_an_opaque_piece_percent": 47, "daylight_through_a_10_nm_film_percent": 25, "width_of_hyperbolic_range_eV": 0.0, "absorption_of_a_small_sphere_in_water_um2_per_um3": {"400 to 700 nm": 14, "700 to 1350 nm": 5.2}, "mean_interband_ε2_from_800_to_2500_nm": 29}, "ground_state": {"method": "r²SCAN", "program": "dft", "energy_above_hull_meV_per_atom": 11, "magnetic_order": "none"}, "notes_on_the_results": {"notes": ["The free electrons' plasma energy is 2.07 eV (1.9 along a, 2.0 along b and 2.3 along c). The plasmon is given for light polarised along c, where the crystal conducts best. That polarisation's ε₁ first rises through zero at 0.96 eV, but with an ε₂ of 27 that is too damped to count as a plasmon. The lowest zero that is sharp, or has little loss, is the plasmon at 12.06 eV.", "For light polarised along c, the ε₂ of the transitions between bands is already over 1 at 0.3 eV, the lowest energy that is looked at, so no onset is given. A clear window, in which it stays under 1 just above the plasmon, is looked for only where the plasmon lies under 5 eV.", "At 633 nm, depending on the polarisation, it reflects 50% along a, 54% along b and 48% along c, a contrast of 6 points.", "The absorption of a small sphere of it in water has no strong, clear peak between 0.5 and 5 eV, but rises to 53 μm² per μm³ by 5 eV. The sphere's plasmon needs ε₁ near −3.5 and a small ε₂.", "From 4.29 eV to 4.85 eV, ε₁ is negative for one polarisation and positive for another, and that is the widest of several such stretches. But to count as hyperbolic it has to be larger in size than ε₂ in both, and no such range is 0.05 eV wide. Within that stretch it comes nearest at 4.58 eV, where ε is −1.2 + 9.5i along a, −0.61 + 9.6i along b and 1.2 + 9.7i along c.", "The remaining notes are on the crystal's structure and ground state.", "The crystal lies 11 meV per atom above another structure of this formula, one built by analogy with a form of Ce₅RuGe₂, in space group Pnma."]}, "run_times": {"this_property": ["r²SCAN single point with independent-particle optics (16 atoms, 144 k-points, 72-point k-mesh for the optics, 357 bands, k·p interpolation between the k-points): 99 s on 16 vCPUs (AMD EPYC)."]}}